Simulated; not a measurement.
{"material": "amorphous Sn₄₅Si₂₉Ga₂₆ oxide", "nominal_atomic_percent": {"Ga": 9.06, "O": 65.16, "Si": 10.1, "Sn": 15.68}, "how_its_cells_were_made": "The learned potential PET-MAD-S 1.6 cooled 6 melts of about 100 atoms (starting temperature 3500 to 4100 K) at 77 to 89 K/ps, with its pressure corrected to DFT's, to 45% of their starting temperature, and then to 300 K in a few ps. VASP, in r²SCAN+rVV10 without spin, then relaxed each glass's atoms and volume at 0 K. Springs kept the hot anions from pairing. So fast a quench leaves more disorder than a real glass has, and the composition may really crystallise or unmix.", "cell": "Number 1 of 6. One cell's values scatter about the glass's.", "atoms_in_the_cell": {"Ga": 10, "O": 67, "Si": 10, "Sn": 16}, "structure": {"method": "A learned potential's quench, last relaxed in r²SCAN+rVV10 by our DFT code.", "cubic_cell_side_angstrom": 11.217, "positions_angstrom": {"Ga": [[6.23, 2.68, 1.26], [6.96, 8.45, 7.05], [1.84, 2.99, 9.5], [5.53, 9.13, 10.88], [3.67, 1.6, 4.88], [3.16, 9.55, 4.22], [7.71, 3.28, 6.97], [0.04, 7.63, 10.35], [4.09, 1.2, 7.8], [5.79, 5.63, 7.86]], "O": [[8.07, 6.13, 1.54], [8.57, 10.06, 2.28], [9.88, 0.71, 1.16], [8.95, 10.86, 8.19], [1.98, 8.91, 7.51], [8.86, 1.2, 3.59], [5.52, 2.68, 10.75], [7.11, 2.75, 8.68], [6.37, 4.02, 2.39], [10.12, 9.0, 10.63], [7.36, 3.2, 5.17], [2.56, 6.59, 7.43], [4.71, 1.97, 6.34], [1.97, 1.36, 5.75], [5.51, 7.45, 7.73], [1.47, 9.81, 4.63], [10.87, 9.64, 6.94], [7.01, 9.88, 9.85], [9.81, 2.03, 9.7], [3.67, 3.35, 4.1], [3.73, 0.05, 3.79], [3.38, 6.25, 3.91], [4.12, 8.59, 5.57], [1.91, 4.35, 6.23], [0.7, 7.29, 5.77], [1.29, 2.47, 11.12], [10.18, 3.86, 1.2], [4.22, 8.59, 3.06], [10.76, 0.76, 6.29], [7.18, 1.05, 1.6], [3.17, 1.79, 9.29], [5.88, 5.61, 5.01], [5.21, 6.28, 1.62], [10.1, 4.56, 9.09], [0.58, 2.65, 8.1], [5.26, 10.62, 0.67], [1.85, 5.23, 2.07], [7.58, 5.16, 7.42], [4.15, 9.17, 9.5], [6.75, 7.86, 2.89], [7.0, 8.07, 5.31], [6.01, 10.0, 7.27], [3.26, 10.88, 7.17], [5.68, 1.73, 3.91], [6.53, 10.54, 3.98], [8.43, 7.99, 8.01], [11.19, 6.14, 3.53], [9.79, 5.95, 5.95], [4.39, 4.72, 7.16], [6.79, 7.88, 0.15], [2.68, 10.74, 10.95], [2.36, 4.58, 8.94], [0.54, 3.43, 4.21], [5.27, 0.56, 9.13], [8.61, 10.45, 5.56], [10.95, 6.39, 0.63], [7.43, 1.3, 6.78], [4.46, 1.68, 1.51], [5.93, 5.06, 9.59], [9.63, 3.09, 7.02], [8.93, 6.53, 9.97], [7.72, 3.76, 11.08], [0.01, 7.07, 8.4], [1.52, 7.74, 1.95], [3.84, 8.32, 0.45], [1.69, 8.24, 10.21], [9.73, 8.11, 4.29]], "Si": [[0.64, 6.37, 2.03], [1.2, 7.49, 7.29], [2.84, 5.0, 7.46], [6.57, 3.64, 9.92], [9.7, 10.74, 6.75], [2.88, 9.18, 10.63], [10.58, 6.91, 4.9], [6.69, 6.93, 1.54], [8.65, 0.45, 2.16], [10.24, 3.04, 8.54]], "Sn": [[5.35, 0.16, 2.55], [4.1, 9.03, 7.5], [5.71, 3.83, 4.19], [10.64, 2.22, 0.29], [8.38, 8.49, 10.04], [0.42, 2.64, 6.0], [5.29, 7.36, 4.41], [4.16, 0.94, 10.87], [7.36, 1.06, 4.85], [1.32, 10.64, 6.38], [7.05, 0.17, 8.38], [3.4, 7.05, 1.98], [2.13, 4.65, 4.1], [9.13, 5.16, 0.22], [8.09, 9.12, 3.96], [9.35, 6.1, 7.9]]}}, "density": {"method": "The volume that VASP's r²SCAN+rVV10 gave after the learned potential's quench.", "known_error": "It was 4% from the measured density (root mean square) in 45 oxide glasses and dense films.", "g_per_cm3": 4.65}, "thermal_conductivity": {"method": "Calculated by the harmonic theory of Allen and Feldman, in r²SCAN+rVV10 without spin, by our plane-wave PAW DFT code. That relaxed the cell's atoms again at its volume, to 0.003 eV/Å, and found its force constants by perturbation theory, at 500 eV and Γ. They were interpolated to 4×4×4 wavevectors, with the long-ranged forces of the Born charges. A mode's diffusivity sums its couplings to the others by the heat flux, and we gave that sum's delta function a Gaussian's standard deviation of 1.2 meV, which is four spacings of the lower half of the modes. The modes have Bose–Einstein statistics, and the structure is frozen at every temperature. Anharmonicity, the long free paths of sound waves, any electrons' heat and a film's interfaces are left out.", "known_error": "It usually reads low, and it failed its check on films. For about 55 bulk oxide glasses at room temperature, it gave a median 0.8 of the measured value, and 0.65 to 1.1 for eight in ten. About a quarter of those were measured as diffusivities, which we multiplied by our own heat capacities. For 19 oxide and nitride films the median was 0.8 too, but that range was 0.5 to 1.6, and it predicted the changes between one laboratory's films no better than assuming none. In–Zn and In–Ga–Zn oxides read 0.45 to 0.75, and no oxide of Hf or Zr could be checked. Other temperatures are nearly unchecked, and the cold values can be much lower still, as Si₃N₄'s was at 100 K.", "at_300_k_w_per_m_k": 0.627, "along_x_y_and_z_at_300_k_w_per_m_k": [0.634, 0.629, 0.618], "by_temperature_w_per_m_k": {"100 K": 0.369, "150 K": 0.476, "200 K": 0.545, "250 K": 0.593, "300 K": 0.627, "400 K": 0.671, "500 K": 0.696, "600 K": 0.712}}, "dielectric_response": {"method": "Perturbation theory in r²SCAN+rVV10 by our DFT code, on a shifted 2×2×2 mesh, with the ions' part from the harmonic modes at Γ. One soft mode can dominate that part in a cell.", "known_error": "These weren't themselves checked against measurements. In 356 oxide cells both constants were a median 2% above those of a method in VASP, whose static constant erred by about 25% against measured oxides. That one was 1.6 to 1.8 times too high for five of nine films with much La or Zr, and only 0.4 to 0.6 of the four highest measured constants, those of Nb₂O₅, SrTa₂O₆, LaLuO₃ and a bismuth borate.", "electronic_dielectric_constant": 3.21, "static_dielectric_constant": 10.2, "mean_born_charges_e": {"Ga": 2.83, "O": -1.84, "Si": 3.28, "Sn": 3.87}}, "run_times": ["r²SCAN+rVV10 relaxation, perturbation theory with a field and Allen–Feldman sums in our DFT code (103 atoms): 587 s on 16 vCPUs (AMD EPYC)."]}